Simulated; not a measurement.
{"formula": "CaH2", "space_group": "Pnma", "property": "point defect", "of": {"defect": "Na on Ca's site"}, "method": {"name": "HSE06 supercell at one k-point, with the atoms held where r²SCAN left them after a search in PBEsol, and corrected for its size", "program": "VASP 6.6.1, with our DFT code for the band gap and the permittivities, and pydefect 0.10.1 for the correction"}, "notes": ["Charges from +1 to −1 were calculated, in a supercell of 72 atoms whose images lie 9.6 Å apart. There, at one mean-value k-point, away from Γ, VASP relaxed ten defect structures with PBEsol, and then, with r²SCAN, the best at each charge that the defect held. A relaxation stops, often at its first step in the second functional, once it is predicted to gain under 4 meV more in the first or 8 meV in the second, and that gain is counted. One that runs out of steps may have up to 50 meV left. The size correction (after Kumagai and Oba) uses a static permittivity of 10.5 to 11.1 by axis.", "This Na has no valence electron left to give once the defect's charge is −1, so at +1 the further holes are on the host's atoms. Only the nearest neighbours are listed, so longer bonds may be left out.", "The remaining notes are on the crystal's structure and ground state.", "The gap in r²SCAN is typically 20 to 30% too narrow, by our tests."], "caution": "Some of these results are doubtful; see the notes after them.", "values": {"host_band_gap_eV": 4.05, "stable_charges": [1, -1], "transition_levels": [{"charges": "+1/-1", "above_valence_band_eV": 1.46, "below_conduction_band_eV": 2.6}]}, "structure": {"cell": {"a": 5.888, "b": 3.555, "c": 6.759}, "sites": [["Ca", "4c", 0.2392, 0.25, 0.1111], ["H", "4c", 0.3557, 0.25, 0.4278], ["H", "4c", 0.4737, 0.25, 0.8238]], "relaxed_in": "r²SCAN", "starting_structure": "a measured one from the Crystallography Open Database"}, "ground_state": {"method": "r²SCAN", "program": "our DFT code", "energy_above_hull_meV_per_atom": 0, "magnetic_order": "none"}, "notes_on_the_results": {"notes": ["VASP then ran HSE06 on three of the defect's structures and on the perfect cell, with the atoms held. Those are the states that were stable in r²SCAN or might become so, and the hybrid hasn't tested any other charge. The valence-band top is the perfect cell's highest level, moved by r²SCAN's step from its k-point to the true top, and the gap of 4.1 eV is HSE06's by our DFT code.", "As the Fermi level rises through the gap, the defect's charge goes from +1 to −1. (+1/−1) lies 1.46 eV above the valence-band top and 2.60 eV below the conduction-band bottom. It takes more than one electron at once (negative U), and there the charge 0 lies 0.74 eV higher.", "Counting from the valence-band top, the study from r²SCAN's energies, in the same gap, has (+1/−1) at 1.39 eV.", "At a charge of −1, it has 7 H at 2.24 to 2.67 Å, where Ca had 9 H at 2.24 to 2.61 Å (of which 2 H are now 2.85 Å away). At a charge of +1, it has 6 H at 2.18 to 2.72 Å, where Ca had 9 H at 2.24 to 2.61 Å (of which 3 H are now 2.72 to 4.15 Å away), and one H atom has moved 1.8 Å away from the defect's site.", "HSE06 often makes so wide a gap too narrow, by a few tenths of an eV or, in the widest, by over 2 eV, so levels may lie further from one edge or both than is given, and one just inside the true gap may be missed.", "The remaining notes are on the crystal's structure and ground state.", "Only estimates put some other structures of this formula higher, so one may still be lower. They rest partly on a stored DFT result in VASP's r²SCAN, shifted by a fit to the scale of our DFT code's r²SCAN, and partly on a structure that a learned potential relaxed, and DFT didn't."], "on_the_method": {"known_error": "Only two deep acceptors' levels were checked, which were 0.06 and 0.13 eV deeper than measured."}}, "run_times": {"this_property": ["Our DFT code, r²SCAN single point (12 atoms, 60 k-points): 5 s on 4 vCPUs (AMD EPYC).", "Our DFT code, HSE06 single point with band energies (12 atoms, 54 k-points, bands at 5 k-points): 27 s on 16 vCPUs (AMD EPYC).", "Our DFT code, r²SCAN single point with band energies (12 atoms, 160 k-points, bands at 4 k-points): 8 s on 4 vCPUs (AMD EPYC).", "Our DFT code, r²SCAN DFPT Γ-point phonons, permittivity and Born charges with their ground state (12 atoms, 60 k-points, further k-points of its own for the field's response): 12 s on 16 vCPUs (AMD EPYC).", "pydefect, finite-size charge corrections, 38 runs: 2 to 5 s each on 4 vCPUs, summing to 1.8 min.", "Its runs, timed or not, include those on the perfect crystal, and the semilocal search for the defect's structures."]}}